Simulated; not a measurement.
{"formula": "PdSe", "space_group": "P4_2/mmc", "property": "plasma frequency and Fermi velocity", "method": {"name": "r²SCAN", "program": "The DFT code and BoltzTraP2 26.3.1", "known_error": "In our tests on 28 metals, its plasma frequencies missed the measured ones by 13% in the median and were mostly too high, most of all in the magnets Fe and FeSn, at 1.7 and 2.6 times the measured."}, "notes": ["BoltzTraP2 interpolated the bands from 544 irreducible k-points. The sums over the Fermi surface are at 300 K, without spin–orbit coupling. The plasma frequency is Drude's, unscreened. All electrons are taken to have one mean free path λ, which isn't calculated. Correlations that make electrons heavier are left out."], "caution": "Some of these results are doubtful; see the notes after them.", "values": {"plasma_frequency_eV": 1.3, "rms_fermi_velocity_1e5_m_per_s": 2.7, "resistivity_times_mean_free_path_1e-16_ohm_m2": 87.3, "lowest_plasma_frequency_eV": 1.16, "highest_plasma_frequency_eV": 1.53, "resistivity_times_mean_free_path_along_best_axis_1e-16_ohm_m2": 61.1, "resistivity_times_mean_free_path_along_worst_axis_1e-16_ohm_m2": 111}, "structure": {"cell": {"a": 3.674, "c": 6.481}, "sites": [["Pd", "2c", 0, 0.5, 0], ["Se", "2e", 0, 0, 0.25]], "relaxed_in": "r²SCAN", "starting_structure": "a calculated one from the Alexandria database"}, "ground_state": {"method": "r²SCAN", "program": "dft", "energy_above_hull_meV_per_atom": 34, "magnetic_order": "none"}, "notes_on_the_results": {"notes": ["The plasma frequency is 1.16 eV in the ab plane and 1.53 along c, with a root mean square of 1.30. On their own k-mesh, these sums have 0.19 states per eV and atom at the Fermi level.", "The resistivity times λ is 111 × 10⁻¹⁶ Ω m² in the ab plane and 61.1 along c, with a harmonic mean of 87.3.", "In this method it has few carriers, whose number rests on a slight overlap of the bands, so these figures are only rough.", "The remaining notes are on the crystal's structure and ground state.", "The crystal lies 34 meV per atom above another structure of this formula, a measured one (COD 8101145) in space group P4_2/mbc."]}, "run_times": {"this_property": ["r²SCAN single point with band energies, 5 runs (4 atoms, 486 k-points): from 13 s (bands at 90 k-points) to 34 s (bands at 320 k-points) on 4 vCPUs (AMD EPYC), summing to 1.8 min.", "BoltzTraP2, band interpolation and Boltzmann transport, 3 runs (4 atoms, 3 bands): from 3 s (90 irreducible k-points) to 4 s (544 irreducible k-points) on 4 vCPUs (Intel Xeon), summing to 11 s.", "Together these used 7.9 vCPU-minutes."]}}